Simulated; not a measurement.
{"material": "amorphous AlDyO₃ on GaN", "family": "amorphous insulators on GaN and silicon carbide", "design": {"channel": "GaN", "host": "Al", "guest": "Dy", "share": 0.5, "nitrogen": 0}, "what": "one periodic stack of amorphous AlDyO₃ and GaN(0001), with two interfaces", "formula": "Al23Dy23Ga120H18N120O78", "method": "Quenched from the melt with the learned potential PET-MAD, and partly relaxed in r²SCAN (our DFT code) with the channel's inner planes held. The barriers use this stack's line-up, HSE06 edges for the channel, and dielectric-dependent PBE0 edges for the vibrating glass. The channel is two mirrored halves, whose backs are capped with hydrogen and face each other across a gap.", "check_against_measurements": {"summary": "Barriers for holes were compared with 18 photoemission values from three groups, mostly of simple oxides on GaN. A change of insulator within one group's values was 0.63 eV off, against 1.03 eV for predicting no change, but among the metal oxides alone it was hardly better than predicting no change. Barriers for electrons failed the same check (1.6 eV off, no better than no change), and oxynitrides, the interface's own dipole and the other properties are unchecked.", "properties": {"barrier for holes": {"bar": "missed, with an error in a change of 0.63 eV, where 0.5 was allowed and predicting no change gives 1.03", "least_change_taken_as_resolved": "0.65 eV"}}, "failed": {"barrier for electrons": "an error in a change of 1.63 eV, against a bar of 0.50 and 1.60 for predicting no change"}}, "known_limit": "Against 12 measured cases on GaN and SiC, ten of this method's conduction edges were within about 0.8 eV, as often high as low. MgO's was about 3 eV too low, and that of an oxide of Al and Ti 1.5 eV too high. So a change in the barrier for electrons between insulators was no better than predicting none. Where our DFT code holds a lanthanide's 4f shell in the core, it uses pslibrary's PAW files with an added f projector. That projector was set by agreement with VASP, so a repeat in VASP isn't wholly independent.", "caveats": ["The learned potential treated Dy as Y. DFT has Dy with its 4f shell in the core, so the edges leave out any 4f levels.", "By our own rule, a cell is partly crystallised if its cations' strongest Bragg peak is over half a perfect crystal's. Glassy ones have 0.15 to 0.4 of it, and some lie between.", "The hybrid's gaps of these glasses can miss those of real films by about 2 eV either way. Silica's is 9.9 eV against a measured 8.9 (Afanas'ev and Stesmans, 2000), and MgO's barriers on GaN are 2.3 eV for holes and 0.1 for electrons, against a measured 1.2 and 2.8 (Supardan and colleagues, 2019)."], "against_photoemission": "This very pair wasn't compared. In the check's Al₂O₃ on GaN, the insulator's conduction edge over the channel's valence edge is 0.13 eV above the median of 3 series of measurements (whose values span 0.8 eV), and the barrier for holes is within 0.1 eV of the median of 2 series of measurements (whose values span 0.8 eV). In the check's Al₀.₆₄Ti₀.₃₆O₁.₆₈ on GaN, the insulator's conduction edge over the channel's valence edge is 1.55 eV above one group's measured value, and the barrier for holes is 0.66 eV above one group's measured value. This design may miss by another amount.", "quench_ps": 13.8, "partly_crystallised": false, "strongest_bragg_peak_of_the_cations": 0.156, "barriers_ev": {"electrons": 1.498, "holes": 1.646}, "r2scan_gap_at_one_k_point_ev": 2.201, "largest_force_left_ev_angstrom": 0.115, "structure_from_learned_potential": {"lattice_angstrom": [[9.567, 5.524, 0.0], [-9.567, 5.524, 0.0], [0.0, 0.0, 46.222]], "sites_fractional": [["Ga", 0.0044, 0.5059, 0.6043], ["Ga", 0.1722, 0.8429, 0.6062], ["Ga", 0.0002, 0.0031, 0.6059], ["Ga", 0.1626, 0.3378, 0.6087], ["Ga", 0.3427, 0.6689, 0.6067], ["Ga", 0.3356, 0.1685, 0.6061], ["Ga", 0.4992, 0.4909, 0.6091], ["Ga", 0.6727, 0.8319, 0.6081], ["Ga", 0.5068, 0.009, 0.6066], ["Ga", 0.6719, 0.3371, 0.6058], ["Ga", 0.8388, 0.6705, 0.6066], ["Ga", 0.8329, 0.1671, 0.6057], ["N", 0.1757, 0.6742, 0.5936], ["N", 0.3389, 0.0039, 0.5922], ["N", 0.1669, 0.1728, 0.5939], ["N", 0.3349, 0.4976, 0.5941], ["N", 0.5071, 0.8382, 0.5945], ["N", 0.5036, 0.3321, 0.5927], ["N", 0.6655, 0.6607, 0.5939], ["N", 0.8331, 0.0005, 0.5928], ["N", 0.6707, 0.1713, 0.5918], ["N", 0.8371, 0.5047, 0.5923], ["N", 0.0028, 0.8372, 0.5922], ["N", 0.9991, 0.3356, 0.5924], ["Ga", 0.1686, 0.6683, 0.5509], ["Ga", 0.3343, 0.0006, 0.5505], ["Ga", 0.1665, 0.1679, 0.5512], ["Ga", 0.3336, 0.4989, 0.5514], ["Ga", 0.5014, 0.8342, 0.5514], ["Ga", 0.5005, 0.3336, 0.5508], ["Ga", 0.666, 0.6653, 0.5515], ["Ga", 0.8329, 0.9996, 0.5507], ["Ga", 0.6671, 0.1673, 0.5502], ["Ga", 0.8334, 0.5007, 0.5503], ["Ga", 0.0001, 0.8336, 0.5504], ["Ga", 0.0001, 0.3332, 0.5504], ["N", 0.0, 0.5, 0.537], ["N", 0.1667, 0.8333, 0.537], ["N", 0.0, 0.0, 0.537], ["N", 0.1667, 0.3333, 0.537], ["N", 0.3333, 0.6667, 0.537], ["N", 0.3333, 0.1667, 0.537], ["N", 0.5, 0.5, 0.537], ["N", 0.6667, 0.8333, 0.537], ["N", 0.5, 0.0, 0.537], ["N", 0.6667, 0.3333, 0.537], ["N", 0.8333, 0.6667, 0.537], ["N", 0.8333, 0.1667, 0.537], ["Ga", 0.0, 0.5, 0.4946], ["Ga", 0.1667, 0.8333, 0.4946], ["Ga", 0.0, 0.0, 0.4946], ["Ga", 0.1667, 0.3333, 0.4946], ["Ga", 0.3333, 0.6667, 0.4946], ["Ga", 0.3333, 0.1667, 0.4946], ["Ga", 0.5, 0.5, 0.4946], ["Ga", 0.6667, 0.8333, 0.4946], ["Ga", 0.5, 0.0, 0.4946], ["Ga", 0.6667, 0.3333, 0.4946], ["Ga", 0.8333, 0.6667, 0.4946], ["Ga", 0.8333, 0.1667, 0.4946], ["N", 0.1667, 0.6667, 0.4808], ["N", 0.3333, 1.0, 0.4808], ["N", 0.1667, 0.1667, 0.4808], ["N", 0.3333, 0.5, 0.4808], ["N", 0.5, 0.8333, 0.4808], ["N", 0.5, 0.3333, 0.4808], ["N", 0.6667, 0.6667, 0.4808], ["N", 0.8333, 1.0, 0.4808], ["N", 0.6667, 0.1667, 0.4808], ["N", 0.8333, 0.5, 0.4808], ["N", 0.0, 0.8333, 0.4808], ["N", 1.0, 0.3333, 0.4808], ["Ga", 0.1667, 0.6667, 0.4385], ["Ga", 0.3333, 1.0, 0.4385], ["Ga", 0.1667, 0.1667, 0.4385], ["Ga", 0.3333, 0.5, 0.4385], ["Ga", 0.5, 0.8333, 0.4385], ["Ga", 0.5, 0.3333, 0.4385], ["Ga", 0.6667, 0.6667, 0.4385], ["Ga", 0.8333, 1.0, 0.4385], ["Ga", 0.6667, 0.1667, 0.4385], ["Ga", 0.8333, 0.5, 0.4385], ["Ga", 0.0, 0.8333, 0.4385], ["Ga", 1.0, 0.3333, 0.4385], ["N", 0.0, 0.5, 0.4246], ["N", 0.1667, 0.8333, 0.4246], ["N", 0.0, 0.0, 0.4246], ["N", 0.1667, 0.3333, 0.4246], ["N", 0.3333, 0.6667, 0.4246], ["N", 0.3333, 0.1667, 0.4246], ["N", 0.5, 0.5, 0.4246], ["N", 0.6667, 0.8333, 0.4246], ["N", 0.5, 0.0, 0.4246], ["N", 0.6667, 0.3333, 0.4246], ["N", 0.8333, 0.6667, 0.4246], ["N", 0.8333, 0.1667, 0.4246], ["Ga", 0.0, 0.5, 0.3823], ["Ga", 0.1667, 0.8333, 0.3823], ["Ga", 0.0, 0.0, 0.3823], ["Ga", 0.1667, 0.3333, 0.3823], ["Ga", 0.3333, 0.6667, 0.3823], ["Ga", 0.3333, 0.1667, 0.3823], ["Ga", 0.5, 0.5, 0.3823], ["Ga", 0.6667, 0.8333, 0.3823], ["Ga", 0.5, 0.0, 0.3823], ["Ga", 0.6667, 0.3333, 0.3823], ["Ga", 0.8333, 0.6667, 0.3823], ["Ga", 0.8333, 0.1667, 0.3823], ["N", 0.1667, 0.6667, 0.3684], ["N", 0.3333, 1.0, 0.3684], ["N", 0.1667, 0.1667, 0.3684], ["N", 0.3333, 0.5, 0.3684], ["N", 0.5, 0.8333, 0.3684], ["N", 0.5, 0.3333, 0.3684], ["N", 0.6667, 0.6667, 0.3684], ["N", 0.8333, 1.0, 0.3684], ["N", 0.6667, 0.1667, 0.3684], ["N", 0.8333, 0.5, 0.3684], ["N", 0.0, 0.8333, 0.3684], ["N", 1.0, 0.3333, 0.3684], ["H", 0.3333, 1.0, 0.3463], ["H", 0.1667, 0.1667, 0.3463], ["H", 0.3333, 0.5, 0.3463], ["H", 0.5, 0.8333, 0.3463], ["H", 0.6667, 0.6667, 0.3463], ["H", 0.6667, 0.1667, 0.3463], ["H", 0.8333, 0.5, 0.3463], ["H", 0.0, 0.8333, 0.3463], ["H", 1.0, 0.3333, 0.3463], ["Ga", 0.9962, 0.4984, 0.0029], ["Ga", 0.1707, 0.8303, 0.9997], ["Ga", 0.9986, 0.995, 0.0023], ["Ga", 0.1672, 0.3328, 0.0002], ["Ga", 0.3388, 0.6682, 0.0028], ["Ga", 0.3264, 0.1595, 0.9961], ["Ga", 0.5017, 0.4984, 0.0015], ["Ga", 0.6695, 0.8346, 0.0026], ["Ga", 0.5004, 0.9996, 0.9966], ["Ga", 0.6651, 0.3297, 0.9948], ["Ga", 0.8334, 0.663, 0.0033], ["Ga", 0.8386, 0.1642, 0.9999], ["N", 0.1682, 0.664, 0.0144], ["N", 0.3356, 0.0001, 0.0127], ["N", 0.1668, 0.1664, 0.0133], ["N", 0.3343, 0.4974, 0.0145], ["N", 0.5035, 0.8384, 0.0144], ["N", 0.4978, 0.3271, 0.0112], ["N", 0.6653, 0.6647, 0.0156], ["N", 0.8349, 0.0, 0.0158], ["N", 0.6688, 0.1664, 0.0111], ["N", 0.8256, 0.4915, 0.0147], ["N", 0.0038, 0.829, 0.0147], ["N", 0.0016, 0.3317, 0.0143], ["Ga", 0.1668, 0.667, 0.0566], ["Ga", 0.3344, 0.0007, 0.0551], ["Ga", 0.1679, 0.1672, 0.0558], ["Ga", 0.3334, 0.4993, 0.0566], ["Ga", 0.501, 0.8355, 0.0564], ["Ga", 0.5001, 0.3314, 0.0547], ["Ga", 0.6662, 0.6663, 0.0571], ["Ga", 0.8337, 0.0006, 0.0571], ["Ga", 0.6667, 0.167, 0.0545], ["Ga", 0.831, 0.4975, 0.0565], ["Ga", 0.0011, 0.8329, 0.0566], ["Ga", 0.0002, 0.3324, 0.0564], ["N", 0.0, 0.5, 0.07], ["N", 0.1667, 0.8333, 0.07], ["N", 0.0, 0.0, 0.07], ["N", 0.1667, 0.3333, 0.07], ["N", 0.3333, 0.6667, 0.07], ["N", 0.3333, 0.1667, 0.07], ["N", 0.5, 0.5, 0.07], ["N", 0.6667, 0.8333, 0.07], ["N", 0.5, 0.0, 0.07], ["N", 0.6667, 0.3333, 0.07], ["N", 0.8333, 0.6667, 0.07], ["N", 0.8333, 0.1667, 0.07], ["Ga", 0.0, 0.5, 0.1124], ["Ga", 0.1667, 0.8333, 0.1124], ["Ga", 0.0, 0.0, 0.1124], ["Ga", 0.1667, 0.3333, 0.1124], ["Ga", 0.3333, 0.6667, 0.1124], ["Ga", 0.3333, 0.1667, 0.1124], ["Ga", 0.5, 0.5, 0.1124], ["Ga", 0.6667, 0.8333, 0.1124], ["Ga", 0.5, 0.0, 0.1124], ["Ga", 0.6667, 0.3333, 0.1124], ["Ga", 0.8333, 0.6667, 0.1124], ["Ga", 0.8333, 0.1667, 0.1124], ["N", 0.1667, 0.6667, 0.1262], ["N", 0.3333, 1.0, 0.1262], ["N", 0.1667, 0.1667, 0.1262], ["N", 0.3333, 0.5, 0.1262], ["N", 0.5, 0.8333, 0.1262], ["N", 0.5, 0.3333, 0.1262], ["N", 0.6667, 0.6667, 0.1262], ["N", 0.8333, 1.0, 0.1262], ["N", 0.6667, 0.1667, 0.1262], ["N", 0.8333, 0.5, 0.1262], ["N", 0.0, 0.8333, 0.1262], ["N", 1.0, 0.3333, 0.1262], ["Ga", 0.1667, 0.6667, 0.1686], ["Ga", 0.3333, 1.0, 0.1686], ["Ga", 0.1667, 0.1667, 0.1686], ["Ga", 0.3333, 0.5, 0.1686], ["Ga", 0.5, 0.8333, 0.1686], ["Ga", 0.5, 0.3333, 0.1686], ["Ga", 0.6667, 0.6667, 0.1686], ["Ga", 0.8333, 1.0, 0.1686], ["Ga", 0.6667, 0.1667, 0.1686], ["Ga", 0.8333, 0.5, 0.1686], ["Ga", 0.0, 0.8333, 0.1686], ["Ga", 1.0, 0.3333, 0.1686], ["N", 0.0, 0.5, 0.1824], ["N", 0.1667, 0.8333, 0.1824], ["N", 0.0, 0.0, 0.1824], ["N", 0.1667, 0.3333, 0.1824], ["N", 0.3333, 0.6667, 0.1824], ["N", 0.3333, 0.1667, 0.1824], ["N", 0.5, 0.5, 0.1824], ["N", 0.6667, 0.8333, 0.1824], ["N", 0.5, 0.0, 0.1824], ["N", 0.6667, 0.3333, 0.1824], ["N", 0.8333, 0.6667, 0.1824], ["N", 0.8333, 0.1667, 0.1824], ["Ga", 0.0, 0.5, 0.2248], ["Ga", 0.1667, 0.8333, 0.2248], ["Ga", 0.0, 0.0, 0.2248], ["Ga", 0.1667, 0.3333, 0.2248], ["Ga", 0.3333, 0.6667, 0.2248], ["Ga", 0.3333, 0.1667, 0.2248], ["Ga", 0.5, 0.5, 0.2248], ["Ga", 0.6667, 0.8333, 0.2248], ["Ga", 0.5, 0.0, 0.2248], ["Ga", 0.6667, 0.3333, 0.2248], ["Ga", 0.8333, 0.6667, 0.2248], ["Ga", 0.8333, 0.1667, 0.2248], ["N", 0.1667, 0.6667, 0.2386], ["N", 0.3333, 1.0, 0.2386], ["N", 0.1667, 0.1667, 0.2386], ["N", 0.3333, 0.5, 0.2386], ["N", 0.5, 0.8333, 0.2386], ["N", 0.5, 0.3333, 0.2386], ["N", 0.6667, 0.6667, 0.2386], ["N", 0.8333, 1.0, 0.2386], ["N", 0.6667, 0.1667, 0.2386], ["N", 0.8333, 0.5, 0.2386], ["N", 0.0, 0.8333, 0.2386], ["N", 1.0, 0.3333, 0.2386], ["H", 0.3333, 1.0, 0.2607], ["H", 0.1667, 0.1667, 0.2607], ["H", 0.3333, 0.5, 0.2607], ["H", 0.5, 0.8333, 0.2607], ["H", 0.6667, 0.6667, 0.2607], ["H", 0.6667, 0.1667, 0.2607], ["H", 0.8333, 0.5, 0.2607], ["H", 0.0, 0.8333, 0.2607], ["H", 1.0, 0.3333, 0.2607], ["O", 0.9931, 0.9932, 0.646], ["Dy", 0.5359, 0.6323, 0.6775], ["Dy", 0.4393, 0.2019, 0.9222], ["O", 0.573, 0.2113, 0.751], ["O", 0.8634, 0.1512, 0.9601], ["Dy", 0.1496, 0.1653, 0.8837], ["Al", 0.156, 0.0272, 0.6644], ["O", 0.7226, 0.4453, 0.8849], ["O", 0.0393, 0.5757, 0.7829], ["O", 0.7029, 0.8334, 0.9635], ["Al", 0.9559, 0.322, 0.8803], ["Dy", 0.9662, 0.6398, 0.8646], ["Dy", 0.1849, 0.2845, 0.7181], ["O", 0.0572, 0.2474, 0.8009], ["O", 0.1987, 0.7114, 0.6791], ["Al", 0.2201, 0.6246, 0.7771], ["Al", 0.9644, 0.2716, 0.6697], ["O", 0.6953, 0.8064, 0.6467], ["Al", 0.0461, 0.4086, 0.9434], ["O", 0.7809, 0.5223, 0.7385], ["Dy", 0.8344, 0.518, 0.9303], ["O", 0.6415, 0.0201, 0.7698], ["O", 0.1343, 0.3682, 0.8814], ["O", 0.8711, 0.68, 0.6469], ["O", 0.1417, 0.8086, 0.8408], ["O", 0.0157, 0.5351, 0.6446], ["O", 0.1223, 0.3671, 0.6477], ["O", 0.5249, 0.2514, 0.6942], ["O", 0.947, 0.4326, 0.8538], ["O", 0.2578, 0.5083, 0.7538], ["Al", 0.0699, 0.1192, 0.8204], ["O", 0.1795, 0.5584, 0.9254], ["O", 0.4852, 0.4506, 0.6487], ["O", 0.0023, 0.7056, 0.909], ["O", 0.2381, 0.2267, 0.8354], ["O", 0.474, 0.9145, 0.8281], ["O", 0.8015, 0.6368, 0.9644], ["Dy", 0.8099, 0.0677, 0.7316], ["O", 0.9646, 0.0098, 0.7417], ["Al", 0.4066, 0.2923, 0.6744], ["Al", 0.2763, 0.604, 0.7211], ["O", 0.4244, 0.4272, 0.7037], ["O", 0.1853, 0.8229, 0.9599], ["O", 0.3979, 0.5423, 0.9091], ["Al", 0.6955, 0.1993, 0.7739], ["O", 0.9707, 0.1814, 0.6994], ["Dy", 0.9756, 0.3834, 0.808], ["O", 0.8567, 0.3415, 0.6854], ["O", 0.4787, 0.4754, 0.8357], ["O", 0.8582, 0.2709, 0.7541], ["Al", 0.8571, 0.8302, 0.6646], ["Al", 0.2523, 0.5432, 0.8936], ["O", 0.3531, 0.655, 0.6473], ["Al", 0.0592, 0.7429, 0.6702], ["Dy", 0.3034, 0.3933, 0.7923], ["Dy", 0.4287, 0.7014, 0.8392], ["O", 0.6495, 0.312, 0.9529], ["O", 0.9653, 0.478, 0.9641], ["Al", 0.4082, 0.2996, 0.8472], ["O", 0.9816, 0.0489, 0.8523], ["Al", 0.6748, 0.6736, 0.9502], ["O", 0.1278, 0.8881, 0.7533], ["O", 0.9777, 0.9707, 0.9636], ["Al", 0.6848, 0.186, 0.665], ["Dy", 0.9413, 0.4749, 0.7301], ["O", 0.4979, 0.9961, 0.9559], ["Al", 0.8491, 0.9909, 0.944], ["Dy", 0.4145, 0.8707, 0.6774], ["Dy", 0.3445, 0.9629, 0.8582], ["Dy", 0.0833, 0.9094, 0.9321], ["Al", 0.5248, 0.1254, 0.7174], ["O", 0.078, 0.9975, 0.7986], ["O", 0.2441, 0.5514, 0.8101], ["O", 0.8071, 0.1621, 0.8717], ["Dy", 0.0139, 0.7708, 0.7999], ["O", 0.3402, 0.8155, 0.7747], ["O", 0.2333, 0.1631, 0.691], ["O", 0.3711, 0.9618, 0.7175], ["O", 0.2946, 0.1368, 0.9568], ["Dy", 0.3322, 0.8002, 0.9339], ["O", 0.5341, 0.042, 0.646], ["Al", 0.5125, 0.8898, 0.7913], ["O", 0.722, 0.6797, 0.9145], ["O", 0.8404, 0.6535, 0.8309], ["Dy", 0.5591, 0.3998, 0.7383], ["O", 0.1589, 0.4693, 0.698], ["O", 0.5417, 0.7504, 0.7973], ["O", 0.2426, 0.0269, 0.8975], ["O", 0.316, 0.7145, 0.8792], ["O", 0.6297, 0.7447, 0.8575], ["O", 0.4668, 0.1834, 0.8402], ["O", 0.7497, 0.7624, 0.6972], ["O", 0.0293, 0.874, 0.6873], ["Dy", 0.6934, 0.1385, 0.9288], ["O", 0.3189, 0.1617, 0.6451], ["Al", 0.349, 0.5231, 0.9464], ["O", 0.5045, 0.5259, 0.9605], ["Dy", 0.5833, 0.5516, 0.8823], ["O", 0.4365, 0.7198, 0.7056], ["O", 0.5348, 0.1071, 0.8942], ["O", 0.2447, 0.2176, 0.7581], ["O", 0.375, 0.6782, 0.9634], ["O", 0.7052, 0.3466, 0.6457], ["Al", 0.111, 0.0402, 0.762], ["Al", 0.1773, 0.5509, 0.6627], ["Al", 0.2598, 0.8525, 0.7443], ["O", 0.8359, 0.7467, 0.7745], ["O", 0.9123, 0.3465, 0.9158], ["O", 0.1761, 0.8817, 0.6455], ["O", 0.744, 0.2704, 0.8085], ["O", 0.9318, 0.605, 0.6931], ["O", 0.7119, 0.9638, 0.9183], ["Al", 0.8539, 0.4819, 0.6646], ["O", 0.4009, 0.3133, 0.8858], ["O", 0.174, 0.6716, 0.736], ["Dy", 0.7882, 0.9459, 0.8774], ["O", 0.6381, 0.0789, 0.6989], ["Dy", 0.8937, 0.7621, 0.7292], ["Dy", 0.6649, 0.6455, 0.8044], ["Dy", 0.6808, 0.2597, 0.8558], ["O", 0.5157, 0.4734, 0.7766], ["O", 0.8234, 0.1693, 0.6458], ["O", 0.1811, 0.3778, 0.9595], ["O", 0.9689, 0.0225, 0.9111]]}, "structure_after_r2scan": {"lattice_angstrom": [[9.567, 5.524, 0.0], [-9.567, 5.524, 0.0], [0.0, 0.0, 46.222]], "sites_fractional": [["Ga", 0.0024, 0.5042, 0.6045], ["Ga", 0.1703, 0.8416, 0.6064], ["Ga", 0.9986, 0.0016, 0.6061], ["Ga", 0.161, 0.3364, 0.6088], ["Ga", 0.3411, 0.6678, 0.6067], ["Ga", 0.3338, 0.167, 0.6062], ["Ga", 0.4973, 0.4892, 0.609], ["Ga", 0.6712, 0.8306, 0.6081], ["Ga", 0.5054, 0.0076, 0.6067], ["Ga", 0.6703, 0.3353, 0.6059], ["Ga", 0.8373, 0.6689, 0.6064], ["Ga", 0.8318, 0.1658, 0.6062], ["N", 0.1737, 0.6729, 0.5937], ["N", 0.3374, 0.0026, 0.5924], ["N", 0.1653, 0.1715, 0.5939], ["N", 0.3332, 0.4966, 0.5942], ["N", 0.5058, 0.837, 0.5945], ["N", 0.5021, 0.3304, 0.5928], ["N", 0.6641, 0.6594, 0.5939], ["N", 0.832, 0.9996, 0.5929], ["N", 0.6698, 0.17, 0.592], ["N", 0.8356, 0.5032, 0.5923], ["N", 0.0016, 0.8362, 0.5922], ["N", 0.9976, 0.3344, 0.5925], ["Ga", 0.1684, 0.6683, 0.5509], ["Ga", 0.3341, 0.0005, 0.5506], ["Ga", 0.1663, 0.1679, 0.5513], ["Ga", 0.3333, 0.4988, 0.5515], ["Ga", 0.5013, 0.8342, 0.5515], ["Ga", 0.5004, 0.3334, 0.5508], ["Ga", 0.6658, 0.6651, 0.5515], ["Ga", 0.8328, 0.9997, 0.5508], ["Ga", 0.6671, 0.1672, 0.5504], ["Ga", 0.8332, 0.5005, 0.5503], ["Ga", 0.0, 0.8336, 0.5505], ["Ga", 0.9999, 0.3329, 0.5506], ["N", 0.0, 0.5, 0.537], ["N", 0.1667, 0.8333, 0.537], ["N", 0.0, 0.0, 0.537], ["N", 0.1667, 0.3333, 0.537], ["N", 0.3333, 0.6667, 0.537], ["N", 0.3333, 0.1667, 0.537], ["N", 0.5, 0.5, 0.537], ["N", 0.6667, 0.8333, 0.537], ["N", 0.5, 0.0, 0.537], ["N", 0.6667, 0.3333, 0.537], ["N", 0.8333, 0.6667, 0.537], ["N", 0.8333, 0.1667, 0.537], ["Ga", 0.0, 0.5, 0.4946], ["Ga", 0.1667, 0.8333, 0.4946], ["Ga", 0.0, 0.0, 0.4946], ["Ga", 0.1667, 0.3333, 0.4946], ["Ga", 0.3333, 0.6667, 0.4946], ["Ga", 0.3333, 0.1667, 0.4946], ["Ga", 0.5, 0.5, 0.4946], ["Ga", 0.6667, 0.8333, 0.4946], ["Ga", 0.5, 0.0, 0.4946], ["Ga", 0.6667, 0.3333, 0.4946], ["Ga", 0.8333, 0.6667, 0.4946], ["Ga", 0.8333, 0.1667, 0.4946], ["N", 0.1667, 0.6667, 0.4808], ["N", 0.3333, 1.0, 0.4808], ["N", 0.1667, 0.1667, 0.4808], ["N", 0.3333, 0.5, 0.4808], ["N", 0.5, 0.8333, 0.4808], ["N", 0.5, 0.3333, 0.4808], ["N", 0.6667, 0.6667, 0.4808], ["N", 0.8333, 1.0, 0.4808], ["N", 0.6667, 0.1667, 0.4808], ["N", 0.8333, 0.5, 0.4808], ["N", 0.0, 0.8333, 0.4808], ["N", 1.0, 0.3333, 0.4808], ["Ga", 0.1667, 0.6667, 0.4385], ["Ga", 0.3333, 1.0, 0.4385], ["Ga", 0.1667, 0.1667, 0.4385], ["Ga", 0.3333, 0.5, 0.4385], ["Ga", 0.5, 0.8333, 0.4385], ["Ga", 0.5, 0.3333, 0.4385], ["Ga", 0.6667, 0.6667, 0.4385], ["Ga", 0.8333, 1.0, 0.4385], ["Ga", 0.6667, 0.1667, 0.4385], ["Ga", 0.8333, 0.5, 0.4385], ["Ga", 0.0, 0.8333, 0.4385], ["Ga", 1.0, 0.3333, 0.4385], ["N", 0.0, 0.5, 0.4246], ["N", 0.1667, 0.8333, 0.4246], ["N", 0.0, 0.0, 0.4246], ["N", 0.1667, 0.3333, 0.4246], ["N", 0.3333, 0.6667, 0.4246], ["N", 0.3333, 0.1667, 0.4246], ["N", 0.5, 0.5, 0.4246], ["N", 0.6667, 0.8333, 0.4246], ["N", 0.5, 0.0, 0.4246], ["N", 0.6667, 0.3333, 0.4246], ["N", 0.8333, 0.6667, 0.4246], ["N", 0.8333, 0.1667, 0.4246], ["Ga", 0.0, 0.5, 0.3823], ["Ga", 0.1667, 0.8333, 0.3823], ["Ga", 0.0, 0.0, 0.3823], ["Ga", 0.1667, 0.3333, 0.3823], ["Ga", 0.3333, 0.6667, 0.3823], ["Ga", 0.3333, 0.1667, 0.3823], ["Ga", 0.5, 0.5, 0.3823], ["Ga", 0.6667, 0.8333, 0.3823], ["Ga", 0.5, 0.0, 0.3823], ["Ga", 0.6667, 0.3333, 0.3823], ["Ga", 0.8333, 0.6667, 0.3823], ["Ga", 0.8333, 0.1667, 0.3823], ["N", 0.1667, 0.6667, 0.3684], ["N", 0.3333, 1.0, 0.3684], ["N", 0.1667, 0.1667, 0.3684], ["N", 0.3333, 0.5, 0.3684], ["N", 0.5, 0.8333, 0.3684], ["N", 0.5, 0.3333, 0.3684], ["N", 0.6667, 0.6667, 0.3684], ["N", 0.8333, 1.0, 0.3684], ["N", 0.6667, 0.1667, 0.3684], ["N", 0.8333, 0.5, 0.3684], ["N", 0.0, 0.8333, 0.3684], ["N", 1.0, 0.3333, 0.3684], ["H", 0.3333, 1.0, 0.3463], ["H", 0.1667, 0.1667, 0.3463], ["H", 0.3333, 0.5, 0.3463], ["H", 0.5, 0.8333, 0.3463], ["H", 0.6667, 0.6667, 0.3463], ["H", 0.6667, 0.1667, 0.3463], ["H", 0.8333, 0.5, 0.3463], ["H", 0.0, 0.8333, 0.3463], ["H", 1.0, 0.3333, 0.3463], ["Ga", 0.9928, 0.4995, 0.0026], ["Ga", 0.1688, 0.8334, 0.9986], ["Ga", 0.9969, 0.9963, 0.0008], ["Ga", 0.1631, 0.3343, 0.9994], ["Ga", 0.3368, 0.6695, 0.0023], ["Ga", 0.3283, 0.1639, 0.9962], ["Ga", 0.4965, 0.4966, 0.0018], ["Ga", 0.667, 0.8333, 0.0026], ["Ga", 0.5, 0.0006, 0.9993], ["Ga", 0.6618, 0.3276, 0.9959], ["Ga", 0.8316, 0.6627, 0.0031], ["Ga", 0.8328, 0.1619, 0.9997], ["N", 0.1663, 0.6662, 0.0138], ["N", 0.3327, 0.0013, 0.013], ["N", 0.1646, 0.1678, 0.0125], ["N", 0.3303, 0.4975, 0.0144], ["N", 0.5019, 0.8364, 0.015], ["N", 0.4971, 0.3289, 0.0121], ["N", 0.6627, 0.6633, 0.0153], ["N", 0.8332, 0.9991, 0.0154], ["N", 0.6678, 0.1672, 0.0127], ["N", 0.8232, 0.4923, 0.015], ["N", 0.0018, 0.8307, 0.014], ["N", 0.9974, 0.3313, 0.0137], ["Ga", 0.1667, 0.6675, 0.0561], ["Ga", 0.3333, 0.0007, 0.0552], ["Ga", 0.1673, 0.1673, 0.0552], ["Ga", 0.3326, 0.4992, 0.0565], ["Ga", 0.5007, 0.8348, 0.0567], ["Ga", 0.5, 0.3316, 0.055], ["Ga", 0.6659, 0.6662, 0.057], ["Ga", 0.8337, 0.0005, 0.0568], ["Ga", 0.667, 0.1674, 0.0552], ["Ga", 0.8306, 0.4977, 0.0565], ["Ga", 0.0011, 0.8334, 0.0561], ["Ga", 0.9997, 0.3323, 0.056], ["N", 0.0, 0.5, 0.07], ["N", 0.1667, 0.8333, 0.07], ["N", 0.0, 0.0, 0.07], ["N", 0.1667, 0.3333, 0.07], ["N", 0.3333, 0.6667, 0.07], ["N", 0.3333, 0.1667, 0.07], ["N", 0.5, 0.5, 0.07], ["N", 0.6667, 0.8333, 0.07], ["N", 0.5, 0.0, 0.07], ["N", 0.6667, 0.3333, 0.07], ["N", 0.8333, 0.6667, 0.07], ["N", 0.8333, 0.1667, 0.07], ["Ga", 0.0, 0.5, 0.1124], ["Ga", 0.1667, 0.8333, 0.1124], ["Ga", 0.0, 0.0, 0.1124], ["Ga", 0.1667, 0.3333, 0.1124], ["Ga", 0.3333, 0.6667, 0.1124], ["Ga", 0.3333, 0.1667, 0.1124], ["Ga", 0.5, 0.5, 0.1124], ["Ga", 0.6667, 0.8333, 0.1124], ["Ga", 0.5, 0.0, 0.1124], ["Ga", 0.6667, 0.3333, 0.1124], ["Ga", 0.8333, 0.6667, 0.1124], ["Ga", 0.8333, 0.1667, 0.1124], ["N", 0.1667, 0.6667, 0.1262], ["N", 0.3333, 1.0, 0.1262], ["N", 0.1667, 0.1667, 0.1262], ["N", 0.3333, 0.5, 0.1262], ["N", 0.5, 0.8333, 0.1262], ["N", 0.5, 0.3333, 0.1262], ["N", 0.6667, 0.6667, 0.1262], ["N", 0.8333, 1.0, 0.1262], ["N", 0.6667, 0.1667, 0.1262], ["N", 0.8333, 0.5, 0.1262], ["N", 0.0, 0.8333, 0.1262], ["N", 1.0, 0.3333, 0.1262], ["Ga", 0.1667, 0.6667, 0.1686], ["Ga", 0.3333, 1.0, 0.1686], ["Ga", 0.1667, 0.1667, 0.1686], ["Ga", 0.3333, 0.5, 0.1686], ["Ga", 0.5, 0.8333, 0.1686], ["Ga", 0.5, 0.3333, 0.1686], ["Ga", 0.6667, 0.6667, 0.1686], ["Ga", 0.8333, 1.0, 0.1686], ["Ga", 0.6667, 0.1667, 0.1686], ["Ga", 0.8333, 0.5, 0.1686], ["Ga", 0.0, 0.8333, 0.1686], ["Ga", 1.0, 0.3333, 0.1686], ["N", 0.0, 0.5, 0.1824], ["N", 0.1667, 0.8333, 0.1824], ["N", 0.0, 0.0, 0.1824], ["N", 0.1667, 0.3333, 0.1824], ["N", 0.3333, 0.6667, 0.1824], ["N", 0.3333, 0.1667, 0.1824], ["N", 0.5, 0.5, 0.1824], ["N", 0.6667, 0.8333, 0.1824], ["N", 0.5, 0.0, 0.1824], ["N", 0.6667, 0.3333, 0.1824], ["N", 0.8333, 0.6667, 0.1824], ["N", 0.8333, 0.1667, 0.1824], ["Ga", 0.0, 0.5, 0.2248], ["Ga", 0.1667, 0.8333, 0.2248], ["Ga", 0.0, 0.0, 0.2248], ["Ga", 0.1667, 0.3333, 0.2248], ["Ga", 0.3333, 0.6667, 0.2248], ["Ga", 0.3333, 0.1667, 0.2248], ["Ga", 0.5, 0.5, 0.2248], ["Ga", 0.6667, 0.8333, 0.2248], ["Ga", 0.5, 0.0, 0.2248], ["Ga", 0.6667, 0.3333, 0.2248], ["Ga", 0.8333, 0.6667, 0.2248], ["Ga", 0.8333, 0.1667, 0.2248], ["N", 0.1667, 0.6667, 0.2386], ["N", 0.3333, 1.0, 0.2386], ["N", 0.1667, 0.1667, 0.2386], ["N", 0.3333, 0.5, 0.2386], ["N", 0.5, 0.8333, 0.2386], ["N", 0.5, 0.3333, 0.2386], ["N", 0.6667, 0.6667, 0.2386], ["N", 0.8333, 1.0, 0.2386], ["N", 0.6667, 0.1667, 0.2386], ["N", 0.8333, 0.5, 0.2386], ["N", 0.0, 0.8333, 0.2386], ["N", 1.0, 0.3333, 0.2386], ["H", 0.3333, 1.0, 0.2607], ["H", 0.1667, 0.1667, 0.2607], ["H", 0.3333, 0.5, 0.2607], ["H", 0.5, 0.8333, 0.2607], ["H", 0.6667, 0.6667, 0.2607], ["H", 0.6667, 0.1667, 0.2607], ["H", 0.8333, 0.5, 0.2607], ["H", 0.0, 0.8333, 0.2607], ["H", 1.0, 0.3333, 0.2607], ["O", 0.9887, 0.9891, 0.6461], ["Dy", 0.5303, 0.629, 0.6771], ["Dy", 0.4158, 0.1862, 0.9185], ["O", 0.5594, 0.2043, 0.7507], ["O", 0.8369, 0.1347, 0.9599], ["Dy", 0.1184, 0.149, 0.8835], ["Al", 0.1511, 0.0239, 0.6646], ["O", 0.6477, 0.3749, 0.8912], ["O", 0.0283, 0.5681, 0.7817], ["O", 0.6958, 0.8245, 0.9633], ["Al", 0.931, 0.31, 0.8816], ["Dy", 0.985, 0.6379, 0.8627], ["Dy", 0.1845, 0.2875, 0.7182], ["O", 0.0395, 0.2396, 0.7994], ["O", 0.1941, 0.7084, 0.6797], ["Al", 0.2096, 0.6164, 0.7762], ["Al", 0.9614, 0.2693, 0.6703], ["O", 0.6923, 0.804, 0.6467], ["Al", 0.0439, 0.4289, 0.9424], ["O", 0.7741, 0.5119, 0.738], ["Dy", 0.8041, 0.4987, 0.9299], ["O", 0.6316, 0.0132, 0.7701], ["O", 0.1091, 0.3564, 0.8832], ["O", 0.8689, 0.6766, 0.6468], ["O", 0.1322, 0.813, 0.8386], ["O", 0.0126, 0.5329, 0.6448], ["O", 0.1186, 0.3646, 0.6479], ["O", 0.5178, 0.247, 0.6938], ["O", 0.9213, 0.4127, 0.8532], ["O", 0.2496, 0.5016, 0.7529], ["Al", 0.0425, 0.1081, 0.8196], ["O", 0.1719, 0.5756, 0.9241], ["O", 0.4796, 0.4469, 0.6485], ["O", 0.9713, 0.6835, 0.9061], ["O", 0.2127, 0.2067, 0.8343], ["O", 0.4676, 0.9027, 0.8289], ["O", 0.8028, 0.6405, 0.9639], ["Dy", 0.8019, 0.0646, 0.7319], ["O", 0.9389, 0.9848, 0.7413], ["Al", 0.4003, 0.2892, 0.6742], ["Al", 0.2713, 0.6024, 0.7208], ["O", 0.419, 0.4239, 0.7034], ["O", 0.1824, 0.8356, 0.9584], ["O", 0.3817, 0.5454, 0.9081], ["Al", 0.682, 0.1917, 0.7731], ["O", 0.9681, 0.1836, 0.701], ["Dy", 0.9604, 0.3761, 0.8067], ["O", 0.8525, 0.3386, 0.6855], ["O", 0.4575, 0.4538, 0.8354], ["O", 0.8464, 0.2654, 0.7543], ["Al", 0.8525, 0.8241, 0.6645], ["Al", 0.2293, 0.5365, 0.8929], ["O", 0.3499, 0.6551, 0.6473], ["Al", 0.0554, 0.7402, 0.6706], ["Dy", 0.2871, 0.3787, 0.7924], ["Dy", 0.4123, 0.683, 0.8381], ["O", 0.6459, 0.3043, 0.955], ["O", 0.9573, 0.4862, 0.9641], ["Al", 0.379, 0.2789, 0.8481], ["O", 0.9474, 0.0537, 0.8513], ["Al", 0.6653, 0.6637, 0.9507], ["O", 0.1167, 0.8811, 0.754], ["O", 0.9724, 0.9742, 0.962], ["Al", 0.6811, 0.1834, 0.6651], ["Dy", 0.9376, 0.4698, 0.73], ["O", 0.5018, 0.9946, 0.9598], ["Al", 0.8302, 0.9805, 0.9435], ["Dy", 0.409, 0.8676, 0.6776], ["Dy", 0.3311, 0.9415, 0.8596], ["Dy", 0.0478, 0.8793, 0.9298], ["Al", 0.5154, 0.1205, 0.717], ["O", 0.0435, 0.9812, 0.7982], ["O", 0.2278, 0.5378, 0.8089], ["O", 0.7687, 0.1541, 0.8759], ["Dy", 0.9977, 0.7588, 0.7992], ["O", 0.3313, 0.8086, 0.7752], ["O", 0.2274, 0.1605, 0.6911], ["O", 0.3629, 0.9559, 0.7177], ["O", 0.3112, 0.1627, 0.9571], ["Dy", 0.3448, 0.8251, 0.9343], ["O", 0.531, 0.0391, 0.6462], ["Al", 0.504, 0.8799, 0.7917], ["O", 0.699, 0.644, 0.9153], ["O", 0.8319, 0.6283, 0.8317], ["Dy", 0.554, 0.3967, 0.7381], ["O", 0.1545, 0.468, 0.6977], ["O", 0.5314, 0.7386, 0.7971], ["O", 0.2073, 0.0138, 0.8973], ["O", 0.2694, 0.6855, 0.8719], ["O", 0.6091, 0.7239, 0.8582], ["O", 0.4449, 0.1652, 0.8452], ["O", 0.7417, 0.7478, 0.6963], ["O", 0.0238, 0.8702, 0.6874], ["Dy", 0.676, 0.1323, 0.9295], ["O", 0.3131, 0.1584, 0.6451], ["Al", 0.3434, 0.5283, 0.9462], ["O", 0.4942, 0.5234, 0.9608], ["Dy", 0.5516, 0.529, 0.8836], ["O", 0.4326, 0.7173, 0.7055], ["O", 0.4608, 0.0192, 0.9021], ["O", 0.2203, 0.2044, 0.7583], ["O", 0.3707, 0.6823, 0.963], ["O", 0.7028, 0.344, 0.6457], ["Al", 0.0882, 0.0272, 0.762], ["Al", 0.1739, 0.5498, 0.6626], ["Al", 0.2517, 0.8488, 0.7449], ["O", 0.8153, 0.7239, 0.7746], ["O", 0.9009, 0.3486, 0.9168], ["O", 0.1731, 0.8789, 0.6459], ["O", 0.7276, 0.2655, 0.8073], ["O", 0.9278, 0.6019, 0.6933], ["O", 0.686, 0.9491, 0.9187], ["Al", 0.8505, 0.4795, 0.6647], ["O", 0.3592, 0.2992, 0.8858], ["O", 0.1691, 0.6684, 0.7362], ["Dy", 0.7559, 0.935, 0.877], ["O", 0.6319, 0.0761, 0.6991], ["Dy", 0.8828, 0.7521, 0.7292], ["Dy", 0.6501, 0.6272, 0.8055], ["Dy", 0.6678, 0.2579, 0.8534], ["O", 0.5016, 0.4597, 0.7767], ["O", 0.8208, 0.1664, 0.6463], ["O", 0.1717, 0.3879, 0.9588], ["O", 0.9345, 0.9965, 0.9093]]}, "definitions": "The barrier for holes is the channel's valence edge less the insulator's, and that for electrons is the insulator's conduction edge less the channel's. By our own rule, the glass's valence edge passes over one filled level for every 20 anions, which in oxides usually puts it 0.2 to 0.7 eV under the highest, and with nitrogen can put it further. Its conduction edge passes over up to as many empty levels that are spread over fewer than ten atoms.", "run_times": ["r²SCAN and HSE06 on the channel's crystal in our DFT code (4 atoms): 11 s on 16 vCPUs (Intel Xeon).", "melt, quench and vibrations of the glass with PET-MAD, 6 runs (110 atoms): 908 to 1,233 s each on 4 vCPUs (Intel Xeon).", "r²SCAN relaxation of the glass in our DFT code, 6 runs (110 atoms): 151 to 735 s each on 16 vCPUs (AMD EPYC, Intel Xeon).", "levels of the glass in our DFT code, once with HSE06 and twice with dielectric-dependent PBE0, 6 runs (110 atoms): 207 to 403 s each on 16 vCPUs (AMD EPYC, Intel Xeon).", "melt and quench of the insulator on the channel with PET-MAD, 10 runs (292 atoms): 682 to 1,848 s each on 16 vCPUs (AMD EPYC, Intel Xeon).", "r²SCAN relaxation of the stack in our DFT code, 10 runs (382 atoms): 296 to 833 s each on 16 vCPUs (AMD EPYC, Intel Xeon)."]}